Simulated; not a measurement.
{"series": "Guests making the same hops into vacancies of amorphous TaN: hop 3, between sites of Ta", "what_changes": "the guest", "about": "These values are gathered from the members' own records, and the series may have further members that aren't given here. A pair of members is compared in the methods that have both. The methods disagree on it if two put it in opposite orders, each by more than any stated margin, and it's otherwise too close to tell if one is within that margin. Signs are counted likewise. A percentage is null where the mean size is within the margin. Agreement between methods doesn't show that they're right.", "quantities": [{"quantity": "the energy of putting the guest on that site, against both elements, in eV", "methods_and_checks": ["Plane-wave PAW DFT, on paths that a learned potential proposed, in cells of 100 to 120 atoms that learned potentials quenched. The other methods are single points on them, and PBEsol's and RPBE's are scaled to their own volumes. This sort of host hasn't been checked. In metallic glasses, changes between guests in the main method's mean activation over the host's own atom missed those in measured activation energies of diffusion by 105% of their size. Sites differ, and one guest's barriers in one host scatter by a median 60% of their mean."], "members": [{"member": "Li", "r²SCAN": 0.1, "PBEsol": 0.74, "RPBE": -0.13}, {"member": "Be", "r²SCAN": 0.92, "PBEsol": 1.41, "RPBE": 0.64}, {"member": "B", "r²SCAN": 1.99, "PBEsol": 2.28, "RPBE": 1.52}, {"member": "Na", "r²SCAN": 1.39, "PBEsol": 2.11, "RPBE": 1.33}, {"member": "Mg", "r²SCAN": 0.31, "PBEsol": 0.86, "RPBE": 0.2}, {"member": "Al", "r²SCAN": 0.48, "PBEsol": 0.91, "RPBE": 0.32}, {"member": "Si", "r²SCAN": 1.63, "PBEsol": 1.81, "RPBE": 1.35}, {"member": "P", "r²SCAN": 3.09, "PBEsol": 2.83, "RPBE": 2.71}, {"member": "K", "r²SCAN": 2.71, "PBEsol": 2.9, "RPBE": 2.73}, {"member": "Ti", "r²SCAN": -1.09, "PBEsol": -1.02, "RPBE": -1.02}, {"member": "Cr"}, {"member": "Mn"}, {"member": "Fe"}, {"member": "Co"}, {"member": "Ni"}, {"member": "Cu", "r²SCAN": 2.22, "PBEsol": 2.73, "RPBE": 1.93}, {"member": "Zn", "r²SCAN": 1.96, "PBEsol": 2.55, "RPBE": 1.8}, {"member": "Ga", "r²SCAN": 2.04, "PBEsol": 2.46, "RPBE": 1.85}, {"member": "Ge", "r²SCAN": 3.59, "PBEsol": 3.26, "RPBE": 3.09}, {"member": "Y", "r²SCAN": -0.36, "PBEsol": -0.29, "RPBE": -0.44}, {"member": "Zr", "r²SCAN": -1.0, "PBEsol": -0.91, "RPBE": -1.06}, {"member": "Nb", "r²SCAN": -0.1, "PBEsol": -0.07, "RPBE": -0.11}, {"member": "Mo", "r²SCAN": 1.25, "PBEsol": 1.25, "RPBE": 1.16}, {"member": "Ru", "r²SCAN": 2.85, "PBEsol": 2.87, "RPBE": 2.61}, {"member": "Rh", "r²SCAN": 2.22, "RPBE": 1.85}, {"member": "Pd", "r²SCAN": 2.49, "PBEsol": 2.57, "RPBE": 2.14}, {"member": "Ag", "r²SCAN": 3.29, "PBEsol": 3.34, "RPBE": 2.98}, {"member": "In", "r²SCAN": 3.45, "PBEsol": 3.88, "RPBE": 3.33}, {"member": "Sn", "r²SCAN": 3.79, "PBEsol": 3.5, "RPBE": 3.35}, {"member": "Sb", "r²SCAN": 4.5, "PBEsol": 4.04, "RPBE": 3.95}, {"member": "La", "r²SCAN": 0.82, "PBEsol": 0.74, "RPBE": 0.59}, {"member": "Hf", "r²SCAN": -0.99, "PBEsol": -0.86, "RPBE": -0.98}, {"member": "W", "r²SCAN": 1.64, "PBEsol": 1.55, "RPBE": 1.51}, {"member": "Re", "r²SCAN": 2.64, "PBEsol": 2.65, "RPBE": 2.52}, {"member": "Ir", "r²SCAN": 2.88, "PBEsol": 2.95, "RPBE": 2.49}, {"member": "Pt", "r²SCAN": 2.83, "PBEsol": 2.89, "RPBE": 2.41}, {"member": "Au", "note": "The host seems to have settled around this guest, and that gain would count as the guest's."}, {"member": "Bi", "r²SCAN": 4.93, "PBEsol": 4.47, "RPBE": 4.42}]}, {"quantity": "the guest's binding to the vacancy, positive where they attract, in eV", "methods_and_checks": ["Plane-wave PAW DFT, on paths that a learned potential proposed, in cells of 100 to 120 atoms that learned potentials quenched. The other methods are single points on them, and PBEsol's and RPBE's are scaled to their own volumes. This sort of host hasn't been checked. In metallic glasses, changes between guests in the main method's mean activation over the host's own atom missed those in measured activation energies of diffusion by 105% of their size. Sites differ, and one guest's barriers in one host scatter by a median 60% of their mean."], "members": [{"member": "Li", "note": "The guest's places with and without the vacancy are 2.5 Å apart, so the difference between two sites would count as binding."}, {"member": "Be", "note": "The guest's places with and without the vacancy are 1.6 Å apart, so the difference between two sites might count as binding."}, {"member": "B", "note": "The guest's places with and without the vacancy are 1.8 Å apart, so the difference between two sites might count as binding."}, {"member": "Na", "r²SCAN": -0.15, "PBEsol": 0.1, "RPBE": -0.13}, {"member": "Mg", "note": "The pair falls from its start with hardly any barrier, so that is no resting place."}, {"member": "Al", "note": "The guest's places with and without the vacancy are 1.9 Å apart, so the difference between two sites would count as binding."}, {"member": "Si", "note": "The guest's places with and without the vacancy are 1.2 Å apart, so the difference between two sites might count as binding."}, {"member": "P", "note": "Its record lists a doubt.", "r²SCAN": 1.25, "PBEsol": 1.04, "RPBE": 1.02}, {"member": "K", "note": "Its record lists a doubt.", "r²SCAN": 0.85, "PBEsol": 0.75, "RPBE": 0.82}, {"member": "Ti", "r²SCAN": -0.03, "PBEsol": -0.11, "RPBE": -0.06}, {"member": "Cr"}, {"member": "Mn"}, {"member": "Fe"}, {"member": "Co"}, {"member": "Ni"}, {"member": "Cu", "note": "The guest's places with and without the vacancy are 2.4 Å apart, so the difference between two sites would count as binding."}, {"member": "Zn", "note": "The guest's places with and without the vacancy are 2.1 Å apart, so the difference between two sites would count as binding."}, {"member": "Ga", "note": "The guest's places with and without the vacancy are 2.0 Å apart, so the difference between two sites would count as binding."}, {"member": "Ge", "note": "The pair falls from its start with hardly any barrier, so that is no resting place."}, {"member": "Y", "note": "The pair falls from its start with hardly any barrier, so that is no resting place."}, {"member": "Zr", "r²SCAN": 0.07, "PBEsol": 0.08, "RPBE": -0.05}, {"member": "Nb", "r²SCAN": -0.14, "PBEsol": -0.1, "RPBE": -0.12}, {"member": "Mo", "note": "Its record lists a doubt.", "r²SCAN": -0.26, "PBEsol": -0.14, "RPBE": -0.2}, {"member": "Ru", "note": "Its record lists a doubt.", "r²SCAN": 0.05, "PBEsol": 0.03, "RPBE": 0.03}, {"member": "Rh", "note": "The guest's places with and without the vacancy are 1.0 Å apart, so the difference between two sites might count as binding."}, {"member": "Pd", "note": "Its record lists a doubt.", "r²SCAN": 0.18, "PBEsol": -0.14, "RPBE": 0.24}, {"member": "Ag", "note": "The guest's places with and without the vacancy are 2.4 Å apart, so the difference between two sites would count as binding."}, {"member": "In", "note": "The guest's places with and without the vacancy are 2.6 Å apart, so the difference between two sites would count as binding."}, {"member": "Sn", "note": "Beside the vacancy the guest led to an arrangement that is lower for the host's own atom too, and that gain would count as binding."}, {"member": "Sb", "note": "Its record lists a doubt.", "r²SCAN": 1.08, "PBEsol": 0.92, "RPBE": 0.9}, {"member": "La", "note": "Its record lists a doubt.", "r²SCAN": 1.69, "PBEsol": 1.49, "RPBE": 1.46}, {"member": "Hf", "r²SCAN": 0.12, "PBEsol": 0.12, "RPBE": 0.0}, {"member": "W", "note": "Its record lists a doubt.", "r²SCAN": -0.19, "PBEsol": -0.07, "RPBE": -0.14}, {"member": "Re", "r²SCAN": -0.12, "PBEsol": -0.02, "RPBE": -0.08}, {"member": "Ir", "note": "The guest's places with and without the vacancy are 1.1 Å apart, so the difference between two sites might count as binding."}, {"member": "Pt", "note": "Its record lists a doubt.", "r²SCAN": -0.27, "PBEsol": -0.39, "RPBE": -0.29}, {"member": "Au", "note": "The host seems to have settled around this guest, and that gain would count as the guest's."}, {"member": "Bi", "note": "Its record lists a doubt.", "r²SCAN": 0.97, "PBEsol": 0.8, "RPBE": 0.87}]}, {"quantity": "the hop's barrier, in eV", "methods_and_checks": ["Plane-wave PAW DFT, on paths that a learned potential proposed, in cells of 100 to 120 atoms that learned potentials quenched. The other methods are single points on them, and PBEsol's and RPBE's are scaled to their own volumes. This sort of host hasn't been checked. In metallic glasses, changes between guests in the main method's mean activation over the host's own atom missed those in measured activation energies of diffusion by 105% of their size. Sites differ, and one guest's barriers in one host scatter by a median 60% of their mean."], "members": [{"member": "Li", "note": "From both sites the guest relaxed to within 1 Å of one place, so it makes no hop between them."}, {"member": "Be", "note": "The guest hardly rests at its start, as its path rises by under 0.05 eV, on the band or in the single points."}, {"member": "B", "note": "From both sites the guest relaxed to within 1 Å of one place, so it makes no hop between them."}, {"member": "Na", "r²SCAN": 0.13, "PBEsol": 0.15, "RPBE": 0.09}, {"member": "Mg", "note": "The guest hardly rests at its start, as its path rises by under 0.05 eV, on the band or in the single points."}, {"member": "Al", "note": "Its record lists a doubt.", "r²SCAN": 0.26, "PBEsol": 0.17, "RPBE": 0.23}, {"member": "Si", "note": "Its record lists a doubt.", "r²SCAN": 0.08, "PBEsol": 0.09, "RPBE": 0.06}, {"member": "P", "note": "Its record lists a doubt.", "r²SCAN": 0.64, "PBEsol": 0.53, "RPBE": 0.57}, {"member": "K", "note": "Its record lists a doubt.", "r²SCAN": 0.06, "PBEsol": -0.03, "RPBE": 0.03}, {"member": "Ti", "r²SCAN": 0.61, "PBEsol": 0.67, "RPBE": 0.52}, {"member": "Cr"}, {"member": "Mn"}, {"member": "Fe"}, {"member": "Co"}, {"member": "Ni"}, {"member": "Cu", "note": "From both sites the guest relaxed to within 1 Å of one place, so it makes no hop between them."}, {"member": "Zn", "note": "From both sites the guest relaxed to within 1 Å of one place, so it makes no hop between them."}, {"member": "Ga", "note": "From both sites the guest relaxed to within 1 Å of one place, so it makes no hop between them."}, {"member": "Ge", "note": "The guest hardly rests at its start, as its path rises by under 0.05 eV, on the band or in the single points."}, {"member": "Y", "note": "The guest hardly rests at its start, as its path rises by under 0.05 eV, on the band or in the single points."}, {"member": "Zr", "r²SCAN": 0.79, "PBEsol": 0.84, "RPBE": 0.71}, {"member": "Nb", "r²SCAN": 1.07, "PBEsol": 1.15, "RPBE": 0.97}, {"member": "Mo", "note": "Its record lists a doubt.", "r²SCAN": 1.18, "PBEsol": 1.15, "RPBE": 1.01}, {"member": "Ru", "note": "Its record lists a doubt.", "r²SCAN": 0.54, "PBEsol": 0.62, "RPBE": 0.49}, {"member": "Rh", "r²SCAN": 0.23, "PBEsol": 0.2, "RPBE": 0.21}, {"member": "Pd", "note": "Its record lists a doubt.", "r²SCAN": 0.05, "PBEsol": -0.03, "RPBE": 0.07}, {"member": "Ag", "note": "From both sites the guest relaxed to within 1 Å of one place, so it makes no hop between them."}, {"member": "In", "note": "From both sites the guest relaxed to within 1 Å of one place, so it makes no hop between them."}, {"member": "Sn", "note": "Its record lists a doubt.", "r²SCAN": 0.27, "PBEsol": 0.29, "RPBE": 0.26}, {"member": "Sb", "note": "Its record lists a doubt.", "r²SCAN": 0.45, "PBEsol": 0.46, "RPBE": 0.38}, {"member": "La", "note": "Its record lists a doubt.", "r²SCAN": 0.12, "PBEsol": 0.08, "RPBE": 0.08}, {"member": "Hf", "r²SCAN": 0.92, "PBEsol": 0.94, "RPBE": 0.81}, {"member": "Ta", "r²SCAN": 1.21, "PBEsol": 1.28, "RPBE": 1.1}, {"member": "W", "note": "Its record lists a doubt.", "r²SCAN": 1.23, "PBEsol": 1.22, "RPBE": 1.04}, {"member": "Re", "r²SCAN": 1.05, "PBEsol": 1.04, "RPBE": 0.86}, {"member": "Ir", "note": "Its record lists a doubt.", "r²SCAN": 0.47, "PBEsol": 0.49, "RPBE": 0.47}, {"member": "Pt", "note": "Its record lists a doubt.", "r²SCAN": 0.11, "PBEsol": -0.03, "RPBE": 0.09}, {"member": "Au", "note": "The guest hardly rests at its start, as its path rises by under 0.05 eV, on the band or in the single points."}, {"member": "Bi", "note": "Its record lists a doubt.", "r²SCAN": 0.42, "PBEsol": 0.4, "RPBE": 0.34}]}, {"quantity": "the energy of forming the vacancy beside the guest and making the hop, over that for the host's own atom, in eV", "methods_and_checks": ["Plane-wave PAW DFT, on paths that a learned potential proposed, in cells of 100 to 120 atoms that learned potentials quenched. The other methods are single points on them, and PBEsol's and RPBE's are scaled to their own volumes. This sort of host hasn't been checked. In metallic glasses, changes between guests in the main method's mean activation over the host's own atom missed those in measured activation energies of diffusion by 105% of their size. Sites differ, and one guest's barriers in one host scatter by a median 60% of their mean."], "members": [{"member": "Li", "note": "From both sites the guest relaxed to within 1 Å of one place, so it makes no hop between them."}, {"member": "Be", "note": "The guest hardly rests at its start, as its path rises by under 0.05 eV, on the band or in the single points."}, {"member": "B", "note": "From both sites the guest relaxed to within 1 Å of one place, so it makes no hop between them."}, {"member": "Na", "r²SCAN": -0.93, "PBEsol": -1.23, "RPBE": -0.88}, {"member": "Mg", "note": "The guest hardly rests at its start, as its path rises by under 0.05 eV, on the band or in the single points."}, {"member": "Al", "note": "The guest's places with and without the vacancy are 1.9 Å apart, so the difference between two sites would count as binding."}, {"member": "Si", "note": "The guest's places with and without the vacancy are 1.2 Å apart, so the difference between two sites might count as binding."}, {"member": "P", "note": "Its record lists a doubt.", "r²SCAN": -1.82, "PBEsol": -1.8, "RPBE": -1.54}, {"member": "K", "note": "Its record lists a doubt.", "r²SCAN": -2.0, "PBEsol": -2.06, "RPBE": -1.89}, {"member": "Ti", "r²SCAN": -0.57, "PBEsol": -0.5, "RPBE": -0.52}, {"member": "Cr"}, {"member": "Mn"}, {"member": "Fe"}, {"member": "Co"}, {"member": "Ni"}, {"member": "Cu", "note": "From both sites the guest relaxed to within 1 Å of one place, so it makes no hop between them."}, {"member": "Zn", "note": "From both sites the guest relaxed to within 1 Å of one place, so it makes no hop between them."}, {"member": "Ga", "note": "From both sites the guest relaxed to within 1 Å of one place, so it makes no hop between them."}, {"member": "Ge", "note": "The guest hardly rests at its start, as its path rises by under 0.05 eV, on the band or in the single points."}, {"member": "Y", "note": "The guest hardly rests at its start, as its path rises by under 0.05 eV, on the band or in the single points."}, {"member": "Zr", "r²SCAN": -0.48, "PBEsol": -0.51, "RPBE": -0.34}, {"member": "Nb", "r²SCAN": 0.0, "PBEsol": -0.02, "RPBE": 0.0}, {"member": "Mo", "note": "Its record lists a doubt.", "r²SCAN": 0.23, "PBEsol": 0.01, "RPBE": 0.12}, {"member": "Ru", "note": "Its record lists a doubt.", "r²SCAN": -0.72, "PBEsol": -0.7, "RPBE": -0.63}, {"member": "Rh", "note": "The guest's places with and without the vacancy are 1.0 Å apart, so the difference between two sites might count as binding."}, {"member": "Pd", "note": "Its record lists a doubt.", "r²SCAN": -1.33, "PBEsol": -1.17, "RPBE": -1.26}, {"member": "Ag", "note": "From both sites the guest relaxed to within 1 Å of one place, so it makes no hop between them."}, {"member": "In", "note": "From both sites the guest relaxed to within 1 Å of one place, so it makes no hop between them."}, {"member": "Sn", "note": "Beside the vacancy the guest led to an arrangement that is lower for the host's own atom too, and that gain would count as binding."}, {"member": "Sb", "note": "Its record lists a doubt.", "r²SCAN": -1.84, "PBEsol": -1.74, "RPBE": -1.62}, {"member": "La", "note": "Its record lists a doubt.", "r²SCAN": -2.78, "PBEsol": -2.69, "RPBE": -2.47}, {"member": "Hf", "r²SCAN": -0.4, "PBEsol": -0.45, "RPBE": -0.29}, {"member": "W", "note": "Its record lists a doubt.", "r²SCAN": 0.21, "PBEsol": 0.01, "RPBE": 0.09}, {"member": "Re", "r²SCAN": -0.03, "PBEsol": -0.22, "RPBE": -0.16}, {"member": "Ir", "note": "The guest's places with and without the vacancy are 1.1 Å apart, so the difference between two sites might count as binding."}, {"member": "Pt", "note": "Its record lists a doubt.", "r²SCAN": -0.83, "PBEsol": -0.91, "RPBE": -0.71}, {"member": "Au", "note": "The guest hardly rests at its start, as its path rises by under 0.05 eV, on the band or in the single points."}, {"member": "Bi", "note": "Its record lists a doubt.", "r²SCAN": -1.75, "PBEsol": -1.68, "RPBE": -1.63}]}]}